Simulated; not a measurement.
{"formula": "Ca2ZrSnN4", "space_group": "P2/m", "property": "relaxed structure and formation energy", "method": {"name": "r²SCAN", "program": "dft", "known_error": "On compounds other than oxides and halides in our tests, it missed measured formation enthalpies by 0.06 eV per atom and volumes by 1.6% on average. Its competing phases and elements may have used any of our builds. Put on one zero, their energies agreed within 0.13 meV per atom in nine of ten, but about one magnetic run in fifty ended in another state."}, "notes": ["A learned potential took the relaxation's first steps, and DFT finished it. No distortion of lower symmetry was looked for, except any that an order of spins or orbitals brings, so the crystal may be unstable against one.", "The values with spin–orbit coupling rest on a further run, with no atom moved. All the others leave it out.", "The hull is built from a list of measured and predicted phases of these elements, in the same method. Most of those were relaxed by a learned potential and then loosely by DFT, which in a few left the potential's cell as it was.", "In our tests the cohesive energies of 22 transition metals missed by 0.4 eV per atom on average, and a compound carries its elements' errors in proportion.", "A label such as Ca1 counts that element's sites, in the structure's order.", "Through its 6 N, Ca1 shares edges with 6 Ca, 4 Zr and 2 Sn, and corners with 6 Sn. Through its 6 N, Ca2 shares edges with 6 Ca, 2 Zr and 4 Sn, and corners with 6 Zr. Through its 6 N, Zr shares edges with 6 Ca, 2 Zr and 4 Sn, and corners with 6 Ca. Through its 6 N, Sn shares edges with 6 Ca, 4 Zr and 2 Sn, and corners with 6 Ca.", "Our list of phases has no other structure of this formula, so none was compared.", "The gap in r²SCAN is typically 20 to 30% too narrow, by our tests."], "values": {"formation_energy_eV_per_atom": -1.135, "energy_above_hull_meV_per_atom": 51, "cohesive_energy_eV_per_atom": 5.17, "band_gap_eV": 1.47, "gap_is_direct": false, "least_direct_gap_eV": 1.58, "density_g_per_cm3": 5.43, "volume_Å3_per_atom": 13.23, "magnetic_order": "none", "formation_energy_with_spin_orbit_eV_per_atom": -1.132, "band_gap_with_spin_orbit_eV": 1.46, "least_direct_gap_with_spin_orbit_eV": 1.57, "dimensions_of_bonding": 3, "is_polar": false, "nearest_neighbours_Å": {"Sn–N": 2.24, "Zr–N": 2.24, "Ca–N": 2.45}, "neighbours": {"Ca1": "6 N (2 at 2.45 and 4 at 2.47 Å) [CaN₆ octahedron, angles 83 to 97°]", "Ca2": "6 N (4 at 2.47 and 2 at 2.50 Å) [CaN₆ octahedron, angles 84 to 96°]", "Zr": "6 N (4 at 2.24 and 2 at 2.29 Å), 2 Zr at 3.29 Å and 4 Sn at 3.31 Å [ZrN₆ octahedron, angles 85 to 95°]", "Sn": "6 N (4 at 2.24 and 2 at 2.34 Å), 2 Sn at 3.29 Å and 4 Zr at 3.31 Å [SnN₆ octahedron, angles 85 to 95°]", "N1": "2 Zr at 2.24 Å, 1 Sn at 2.34 Å and 3 Ca (1 at 2.45 and 2 at 2.47 Å)", "N2": "2 Sn at 2.24 Å, 1 Zr at 2.29 Å and 3 Ca (2 at 2.47 and 1 at 2.50 Å)"}, "shortest_distances_of_other_pairs_Å": {"Ca–Ca": 3.29, "Ca–Zr": 3.36, "Ca–Sn": 3.36}, "lowest_mixture_of_other_formulas": [{"formula": "CaSnN2", "space_group": "R-3m", "share_of_atoms": 0.5, "formation_energy_eV_per_atom": -0.604, "structure_is_from": "Alexandria"}, {"formula": "CaZrN2", "space_group": "R-3m", "share_of_atoms": 0.5, "formation_energy_eV_per_atom": -1.767, "structure_is_from": "the Materials Project"}], "energy_above_that_mixture_meV_per_atom": 51}, "structure": {"cell": {"a": 5.753, "b": 3.295, "c": 5.936, "beta": 109.8}, "sites": [["Ca", "1a", 0, 0, 0], ["Ca", "1e", 0.5, 0.5, 0], ["Zr", "1f", 0, 0.5, 0.5], ["Sn", "1g", 0.5, 0, 0.5], ["N", "2m", 0.2312, 0, 0.7209], ["N", "2n", 0.2628, 0.5, 0.2844]], "relaxed_in": "r²SCAN", "before_relaxation": {"source": "a calculated one from the Alexandria database", "space_group": "P2/m", "cell": {"a": 5.815, "b": 3.319, "c": 5.985, "beta": 110}, "sites": [["Ca", "1a", 0, 0, 0], ["Ca", "1e", 0.5, 0.5, 0], ["Zr", "1f", 0, 0.5, 0.5], ["Sn", "1g", 0.5, 0, 0.5], ["N", "2m", 0.2305, 0, 0.723], ["N", "2n", 0.262, 0.5, 0.2835]]}}, "notes_on_the_results": {"notes": ["The formation energy is relative to fcc Ca, ω-Zr (lower in r²SCAN than its usual form), grey Sn and N₂ molecules.", "No moments survive from a start with parallel spins.", "The band gap is indirect, from Γ to the zone-boundary point k = (0.5, 0.5, −0.5). The least direct gap lies at Γ. Here k is in the reciprocal axes of the conventional cell."]}, "run_times": {"relaxation_and_ground_state": ["The learned potential PET-MAD, first guess at the structure, which DFT may not use (8 atoms): 13 s on 4 vCPUs (Intel Xeon).", "r²SCAN single point, 3 runs (8 atoms): from 8 s (54 k-points) to 12 s (384 k-points) on 4 vCPUs (AMD EPYC), summing to 29 s.", "r²SCAN relaxation (8 atoms, 96 k-points, 6 steps): 18 s on 4 vCPUs (AMD EPYC).", "r²SCAN single point with band energies, 2 runs (8 atoms, 96 k-points): 9 s (bands at 144 k-points) and 11 s (bands at 21 k-points) on 4 vCPUs (AMD EPYC).", "r²SCAN+SOC single point with band energies (8 atoms, 54 k-points, bands at 11 k-points): 20 s on 4 vCPUs (AMD EPYC).", "Together these used 6.7 vCPU-minutes."]}}